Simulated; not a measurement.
{"formula": "Ba2CaPd4Sn3", "space_group": "P-4m2", "property": "relaxed structure and formation energy", "method": {"name": "r²SCAN", "program": "dft", "known_error": "On alloys and other crystals with few anions or none in our tests, it missed measured formation enthalpies by 0.05 eV per atom and volumes by 1.5% on average. Its competing phases and elements may have used any of our builds. Put on one zero, their energies agreed within 0.13 meV per atom in nine of ten, but about one magnetic run in fifty ended in another state."}, "notes": ["A learned potential took the relaxation's first steps, and DFT finished it. No distortion of lower symmetry was looked for, except any that an order of spins or orbitals brings, so the crystal may be unstable against one.", "The values with spin–orbit coupling rest on a further run, with no atom moved. All the others leave it out.", "The hull is built from a list of measured and predicted phases of these elements, in the same method. Most of those were relaxed by a learned potential and then loosely by DFT, which in a few left the potential's cell as it was.", "In our tests the cohesive energies of 22 transition metals missed by 0.4 eV per atom on average, and a compound carries its elements' errors in proportion.", "The states at the Fermi level are averaged over about 0.1 eV.", "A label such as Pd1 counts that element's sites, in the structure's order.", "Our list of phases has no other structure of this formula, so none was compared.", "r²SCAN puts grey tin, the reference for Sn, about 0.1 eV per atom too far below white tin, the metal (against the real difference in Mehl et al., arXiv:2010.07168). So a metal's formation energy can be about 0.1 eV too high for each Sn atom, as our fit to measured intermetallics also finds, with a wide scatter. That changes its energy above the hull only where elemental Sn is a competing phase."], "values": {"formation_energy_eV_per_atom": -0.765, "energy_above_hull_meV_per_atom": 40, "cohesive_energy_eV_per_atom": 4.0, "band_gap_eV": 0.0, "states_at_fermi_level_per_eV_per_atom": 0.62, "unenhanced_sommerfeld_coefficient_mJ_per_K2_per_mol_of_atoms": 1.47, "density_g_per_cm3": 7.22, "volume_Å3_per_atom": 25.21, "magnetic_order": "none", "formation_energy_with_spin_orbit_eV_per_atom": -0.762, "band_gap_with_spin_orbit_eV": 0.0, "states_at_fermi_level_with_spin_orbit_per_eV_per_atom": 0.62, "dimensions_of_bonding": 3, "is_polar": false, "nearest_neighbours_Å": {"Pd–Sn": 2.7, "Ca–Pd": 2.86, "Ba–Pd": 3.55}, "neighbours": {"Ba": "8 Pd (4 at 3.55 and 4 at 3.63 Å), 6 Sn (4 at 3.62 and 2 at 3.79 Å) and 2 Ca at 3.79 Å [1 more Sn at 3.92 Å]", "Ca": "4 Pd at 2.86 Å, 4 Sn at 3.36 Å and 4 Ba at 3.79 Å [distorted cuboctahedron]", "Pd1 and Pd2": "4 Sn at 2.70 Å, 4 Pd at 3.36 Å and 4 Ba at 3.55 Å", "Pd3": "3 Sn (1 at 2.72 and 2 at 2.86 Å), 2 Ca at 2.86 Å and 4 Ba at 3.63 Å", "Sn1": "4 Pd at 2.86 Å, 4 Ca at 3.36 Å and 4 Ba at 3.79 Å [distorted cuboctahedron]", "Sn2": "5 Pd (4 at 2.70 and 1 at 2.72 Å) and 4 Ba at 3.62 Å [1 more Ba at 3.92 Å]"}, "lowest_mixture_of_other_formulas": [{"formula": "BaPdSn", "space_group": "P2_1/c", "share_of_atoms": 0.6, "formation_energy_eV_per_atom": -0.83, "structure_is_from": "OQMD"}, {"formula": "CaPd2Sn", "space_group": "Pna2_1", "share_of_atoms": 0.4, "formation_energy_eV_per_atom": -0.767, "structure_is_by_analogy": true}], "energy_above_that_mixture_meV_per_atom": 40}, "structure": {"cell": {"a": 4.75, "c": 11.172}, "sites": [["Ba", "2g", 0, 0.5, 0.2643], ["Ca", "1a", 0, 0, 0], ["Pd", "1c", 0.5, 0.5, 0.5], ["Pd", "1d", 0, 0, 0.5], ["Pd", "2g", 0, 0.5, 0.8581], ["Sn", "1b", 0.5, 0.5, 0], ["Sn", "2g", 0, 0.5, 0.615]], "relaxed_in": "r²SCAN", "before_relaxation": {"source": "a calculated one from the Alexandria database", "space_group": "P-4m2", "cell": {"a": 4.772, "c": 11.318}, "sites": [["Ba", "2g", 0, 0.5, 0.2645], ["Ca", "1a", 0, 0, 0], ["Pd", "1c", 0.5, 0.5, 0.5], ["Pd", "1d", 0, 0, 0.5], ["Pd", "2g", 0, 0.5, 0.8575], ["Sn", "1b", 0.5, 0.5, 0], ["Sn", "2g", 0, 0.5, 0.6151]]}}, "notes_on_the_results": {"notes": ["The formation energy is relative to bcc Ba, fcc Ca, fcc Pd (ferromagnetic in r²SCAN, unlike the real metal; the moments lower that metal by about 10 meV per Pd atom) and grey Sn.", "No lower state came from starting with parallel spins."]}, "run_times": {"relaxation_and_ground_state": ["The learned potential PET-MAD, first guess at the structure, which DFT may not use (10 atoms): 15 s on 4 vCPUs (Intel Xeon).", "r²SCAN single point, 5 runs (10 atoms): from 14 s (128 k-points, light settings) to 50 s (384 k-points) on 4 vCPUs, summing to 2.1 min.", "r²SCAN relaxation (10 atoms, 144 k-points, 5 steps): 31 s on 4 vCPUs (AMD EPYC).", "r²SCAN single point with band energies (10 atoms, 192 k-points, bands at 101 k-points): 16 s on 16 vCPUs (AMD EPYC).", "r²SCAN single point with density of states (10 atoms, 72 k-points, 576-point k-mesh for the density of states): 29 s on 4 vCPUs (AMD EPYC).", "r²SCAN+SOC single point with density of states (10 atoms, 72 k-points, 576-point k-mesh for the density of states): 39 s on 16 vCPUs (AMD EPYC).", "Together these used 28 vCPU-minutes."]}}